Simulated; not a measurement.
{"formula": "Mg2Rh5GaB2", "space_group": "P4/mbm", "property": "core-level shift in X-ray photoemission", "of": {"line": "Ga 2p", "reference": "gallium, in space group 64"}, "method": {"name": "r²SCAN without spin–orbit coupling, with a core electron lifted to the Fermi level on one atom in a supercell of 60 atoms, and the valence electrons relaxed (ΔSCF). Our own script subtracts the reference crystal's result", "program": "VASP 6.6.1", "known_error": "In our tests on 43 lines of metals it missed the measured shifts by 0.3 eV on average, and Pd's and Pt's in intermetallics were about 0.6 too high."}, "notes": ["A positive shift is a higher binding energy than the reference's. The initial-state part is from the level's depth in the ground state, and the screening part is positive where the hole is screened less well than in the reference. Satellites, vibrations and surfaces are left out.", "The level's depth is from the crystal's own cell, and the screening part from two runs of the supercell with the same settings, with the hole and without. There the hole's atom is a species of its own, and the others may have softer PAW files.", "The reference was calculated at its measured structure."], "structure": {"cell": {"a": 9.333, "c": 2.91}, "sites": [["Mg", "4g", 0.1758, 0.6758, 0], ["Rh", "2c", 0, 0.5, 0.5], ["Rh", "8j", 0.0711, 0.2152, 0.5], ["Ga", "2a", 0, 0, 0], ["B", "4g", 0.3736, 0.8736, 0]], "relaxed_in": "r²SCAN", "starting_structure": "a calculated one from the Materials Cloud three-dimensional crystals database, as copied in the data set Massive Atomic Diversity"}, "values": {"binding_energy_from_the_fermi_level_eV": 1116.02, "binding_energy_shift_eV": -0.38, "initial_state_part_eV": -0.54, "screening_part_eV": 0.17, "counted_from": "the Fermi level", "reference_counted_from": "the Fermi level"}, "ground_state": {"method": "r²SCAN", "program": "our DFT code", "energy_above_hull_meV_per_atom": 0, "magnetic_order": "none"}, "run_times": {"this_property": ["VASP, r²SCAN ground state with its core levels, 2 runs: 2.0 min (4 atoms, 2,700 k-points) and 3.9 min (20 atoms, 352 k-points) on 16 vCPUs.", "VASP, r²SCAN ΔSCF core-level binding energy from a ground state and a core-hole run, 2 runs (36 k-points): 2.7 min (32 atoms) and 4.9 min (60 atoms) on 16 vCPUs (AMD EPYC).", "Together these used 3.6 vCPU-hours.", "Its runs, timed or not, include those on its reference."]}}